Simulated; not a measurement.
{"formula": "Pd3InSb2", "space_group": "Cmcm", "property": "electric field gradients and quadrupole couplings", "method": {"name": "r²SCAN", "program": "our DFT code", "known_error": "In our tests on 74 crystals, 83 quadrupole couplings of various elements lay typically 10% from the measured ones, and within 25% four times in five, though small ones can be far off."}, "notes": ["The gradients are for atoms at rest. Vzz is the tensor's principal value of largest size. A coupling is the size of eQVzz/h, for the isotope's tabulated quadrupole moment Q (Stone, IAEA, INDC(NDS)-0833, 2021). A site's number counts its element's sites in the structure's order.", "Spin–orbit coupling is left out, which can move the gradients at and beside In and Sb. In our tests it moved some heavy elements' by next to nothing, and Bi's in Bi₂Se₃ by over half."], "caution": "Some of these results are doubtful; see the notes after them.", "structure": {"cell": {"a": 12.297, "b": 6.941, "c": 5.711}, "sites": [["Pd", "4a", 0, 0, 0], ["Pd", "8e", 0.327, 0, 0], ["In", "4c", 0, 0.3487, 0.25], ["Sb", "8g", 0.1614, 0.8307, 0.25]], "relaxed_in": "r²SCAN", "starting_structure": "a calculated one from the Alexandria database"}, "values": {"sites": {"Pd1": {"Vzz_1e21_V_per_m2": -6.37, "asymmetry": 0.49, "isotope": "105Pd", "quadrupole_coupling_size_MHz": 102, "highest_NQR_line_MHz": 29.3}, "Pd2": {"Vzz_1e21_V_per_m2": -6.33, "asymmetry": 0.02, "isotope": "105Pd", "quadrupole_coupling_size_MHz": 101, "highest_NQR_line_MHz": 30.3}, "In": {"Vzz_1e21_V_per_m2": -6.02, "asymmetry": 0.21, "isotope": "115In", "quadrupole_coupling_size_MHz": 112, "highest_NQR_line_MHz": 18.7}, "Sb": {"Vzz_1e21_V_per_m2": 2.24, "asymmetry": 0.73, "Vzz_axis": "along c", "isotope": "121Sb", "quadrupole_coupling_size_MHz": 29.4, "highest_NQR_line_MHz": 8.12}}}, "ground_state": {"method": "r²SCAN", "program": "our DFT code", "energy_above_hull_meV_per_atom": 0, "magnetic_order": "none"}, "notes_on_the_results": {"notes": ["At Sb, a coarser mesh of k-points changes the gradient by 21%.", "By Löwdin's projections, Sb's p orbital along the axis of Vzz holds 1.10 electrons, and the two across it 1.10 each on average. These counts move charge from anions to cations, so they compare only between sites with like neighbours, and to about 0.03 electron. In our tests an imbalance of under 0.2 electron followed the gradient poorly.", "The gradient at Pd1 and Pd2 is what is left of large parts that cancel. In our repeats of gradients over 0.3 × 10²¹ V/m² that passed our other checks, our DFT code's and VASP's sizes differed by over a quarter at 3 of 36 sites of Pd and 12 of 55 of Pt.", "At Pd1, Pd2 and In, a coarser mesh of k-points may change the gradient by up to a quarter, or by 0.04 × 10²¹ V/m² where it is small."]}, "run_times": {"this_property": ["Our DFT code, r²SCAN single point with electric field gradients (12 atoms, 891 k-points): 15 s on 16 vCPUs (AMD EPYC).", "Our DFT code, r²SCAN single point with electric field gradients (12 atoms, 360 k-points): 34 s on 4 vCPUs (AMD EPYC).", "Our DFT code, r²SCAN single point (12 atoms, 360 k-points): 43 s on 4 vCPUs (AMD EPYC).", "Together these used 9.1 vCPU-minutes."]}}